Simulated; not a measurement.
{"formula": "TaNiPd2", "space_group": "I4/mmm", "property": "plasma frequency and Fermi velocity", "method": {"name": "r²SCAN", "program": "The DFT code and BoltzTraP2 26.3.1", "known_error": "In our tests on 28 metals, its plasma frequencies missed the measured ones by 13% in the median and were mostly too high, most of all in the magnets Fe and FeSn, at 1.7 and 2.6 times the measured."}, "notes": ["BoltzTraP2 interpolated the bands from 301 irreducible k-points. The sums over the Fermi surface are at 300 K, without spin–orbit coupling. The plasma frequency is Drude's, unscreened. All electrons are taken to have one mean free path λ, which isn't calculated. Correlations that make electrons heavier are left out."], "values": {"plasma_frequency_eV": 4.26, "rms_fermi_velocity_1e5_m_per_s": 5.11, "resistivity_times_mean_free_path_1e-16_ohm_m2": 14.5, "lowest_plasma_frequency_eV": 3.98, "highest_plasma_frequency_eV": 4.4, "resistivity_times_mean_free_path_along_best_axis_1e-16_ohm_m2": 14.0, "resistivity_times_mean_free_path_along_worst_axis_1e-16_ohm_m2": 15.7}, "structure": {"cell": {"a": 3.794, "c": 7.888}, "sites": [["Ta", "2a", 0, 0, 0], ["Ni", "2b", 0, 0, 0.5], ["Pd", "4d", 0, 0.5, 0.25]], "relaxed_in": "r²SCAN", "starting_structure": "a calculated one from the Open Quantum Materials Database"}, "ground_state": {"method": "r²SCAN", "program": "dft", "energy_above_hull_meV_per_atom": 42, "magnetic_order": "none"}, "notes_on_the_results": {"notes": ["The plasma frequency is 4.40 eV in the ab plane and 3.98 along c, with a root mean square of 4.26. On their own k-mesh, these sums have 0.38 states per eV and atom at the Fermi level.", "The resistivity times λ is 14.0 × 10⁻¹⁶ Ω m² in the ab plane and 15.7 along c, with a harmonic mean of 14.5."]}, "run_times": {"this_property": ["r²SCAN single point with band energies, 3 runs (4 atoms, 864 k-points): from 6 s (bands at 114 k-points) to 9 s (bands at 320 k-points) on 4 vCPUs (AMD EPYC), summing to 24 s.", "BoltzTraP2, band interpolation and Boltzmann transport, 2 runs (4 atoms, 4 bands): 5 s (114 irreducible k-points) and 6 s (301 irreducible k-points) on 4 vCPUs (AMD EPYC).", "Together these used 2.3 vCPU-minutes."]}}